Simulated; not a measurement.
{"formula": "KCl", "space_group": "Fm-3m", "property": "the electronic and static permittivities, Born charges and optical vibrations at Γ", "method": {"name": "the dielectric response, starting from the crystal as relaxed in r²SCAN0", "program": "our DFT code", "run_in": "r²SCAN0", "as_run": ["Our DFT code calculated the response to a field and the vibrations at Γ by perturbation theory in r²SCAN0, for the relaxed crystal."], "by_quantity": ["birefringence: r²SCAN0, of the electrons alone, at long wavelengths; in size", "refractive index: r²SCAN0, of the electrons alone, at long wavelengths"], "in_general": "Perturbation theory gives the electronic permittivity and, except in most magnets, the Born charges. Where it can't take the ground state's functional, another stands in. Harmonic vibrations give the ions' part. Against measurements, r²SCAN's electronic permittivity was typically 5% off (HSE06's 2%), at worst 31% high or 66% low, and the top frequency 3%. Across 120 crystals, r²SCAN's static permittivity was typically 4% off below 20, and 21% above. Our DFT code gives the electrons' response and force constants. A repeat uses VASP. Our own scripts take slopes where runs give only forces or Berry phases, impose symmetry and sum rules, find the modes, and apply Gonze and Lee's formulas."}, "notes": ["Our DFT code calculated the response to a field and the vibrations at Γ by perturbation theory in r²SCAN0, for the relaxed crystal."], "structure": {"cell": {"a": 6.291}, "sites": [["K", "4a", 0, 0, 0], ["Cl", "4b", 0.5, 0.5, 0.5]], "relaxed_in": "r²SCAN0", "starting_structure": "a measured one from the Crystallography Open Database"}, "values": {"electronic_permittivity": 2.18, "static_permittivity": 4.7, "refractive_index": 1.478, "birefringence": 0, "lowest_optical_vibration_at_Γ_in_cm⁻¹": 144, "highest_vibration_at_Γ_without_the_longitudinal_shift_in_cm⁻¹": 144, "highest_vibration_at_Γ_with_the_longitudinal_shift_in_cm⁻¹": 211}, "notes_on_the_results": {"notes": ["Electronic permittivity ε∞, with the ions held: 2.18. Well below the gap and above the vibrations, the mean gives a refractive index of 1.478.", "Born charges in e, as means over directions: K +1.11, Cl −1.11.", "Static permittivity, with the ions free and the cell held: 4.70. The ions' part comes from the vibration at 144 cm⁻¹, whose kinetic energy is 52% Cl and 48% K.", "Optical vibrations at Γ, without the longitudinal shift, in cm⁻¹: 144* (×3). Those marked * are infrared-active. With the field that a long polar wave brings, the highest frequency in any direction is 211 cm⁻¹."]}, "run_times": {"this_calculation": ["Our DFT code, r²SCAN0 DFPT Γ-point phonons with their ground state (2 atoms, 5×5×5 k-mesh): 14 s on 16 vCPUs (Intel Xeon).", "Our DFT code, r²SCAN0 single point (2 atoms, 4×4×4 k-mesh): 3 s on 16 vCPUs (Intel Xeon).", "Our DFT code, r²SCAN0 DFPT permittivity and Born charges with their ground state (2 atoms, 4×4×4 k-mesh): 73 s on 16 vCPUs (Intel Xeon).", "Together these used 24 vCPU-minutes."]}}